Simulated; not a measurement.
{"formula": "PbMn2OsO8", "space_group": "Cmmm", "property": "band gap", "method": {"name": "HSE06, without phonons or spin–orbit coupling", "program": "dft", "known_error": "In our tests HSE06 left no gap in two magnets that are measured to have one of about 1 eV or more."}, "notes": ["The calculation keeps the crystal's symmetry, so it could miss a gap that needs orbitals or charges to order, or atoms to pair.", "Spin–orbit coupling, which is left out, can open a gap in a partly filled 4d or 5d shell.", "An atomic sphere holds only a third to three quarters of a 4d or 5d ion's spin.", "The remaining notes are on the crystal's structure and ground state.", "The magnetic orders were compared without spin–orbit coupling, which is strong on Os, and can change which is lowest.", "r²SCAN+U can choose the wrong magnetic order, or give one to a crystal that really has none."], "caution": "The crystal's structure or ground state is in some doubt; see the notes after the results.", "values": {"band_gap_eV": 0.0, "sizes_of_the_largest_moments_within_atomic_spheres_μB": {"Mn": 3.2, "Os": 0.35, "O": 0.1}}, "structure": {"cell": {"a": 6.464, "b": 6.379, "c": 6.492}, "sites": [["Pb", "2a", 0, 0, 0], ["Mn", "4l", 0, 0.5, 0.2554], ["Os", "2d", 0, 0, 0.5], ["O", "4g", 0.3228, 0, 0], ["O", "4h", 0.29, 0, 0.5], ["O", "8n", 0, 0.2031, 0.2772]], "relaxed_in": "r²SCAN+U (U = 1.7 eV on Mn)", "starting_structure": "a calculated one from the Alexandria database"}, "ground_state": {"method": "r²SCAN+U", "program": "dft", "energy_above_hull_meV_per_atom": 87, "band_gap_eV": 0.0, "band_gap_with_spin_orbit_eV": 0.0, "magnetic_order": "antiferromagnetic"}, "notes_on_the_results": {"notes": ["The remaining notes are on the crystal's structure and ground state.", "The crystal comes out as a metal with its U, which suits insulators: a U favours moments, and an order of charges or orbitals that would open a gap can be missed."]}, "run_times": {"this_property": ["HSE06 single point with band energies, 2 runs (24 atoms, 54 k-points, bands at 10 k-points, spin-polarised): 1.7 to 1.9 min each on 16 vCPUs (Intel Xeon).", "PBEsol+U single point, 5 runs (24 atoms, 3×3×3 k-mesh, spin-polarised): 8 to 19 s each on 4 vCPUs (Intel Xeon), summing to 70 s.", "PBEsol+U search for the lowest filling of the orbitals (24 atoms, 3×3×3 k-mesh, spin-polarised, light settings): 95 s on 4 vCPUs (Intel Xeon).", "Together these used 69 vCPU-minutes."]}}